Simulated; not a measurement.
{"step": "Al(CH3)ClF* → Al(CH3)Cl* + F*", "face": "γ-TiAl(110)", "about": "Part of a network of reactions for the thermal atomic layer deposition of TiAl on itself. The slab was cut from the crystal at rev-vdW-DF2's lattice (a = 2.808, c = 4.064 Å), and is 8.4 Å thick, with its lowest 57% of atoms held and Al outermost. Its indices are those of the usual four-atom cell, whose a is √2 times that one. In rev-vdW-DF2 it had the lowest surface energy, by only 1 to 3%, of 8 endings of 5 low-index faces that aren't polar, each in its smallest cell, at chemical potentials midway between those of the film's equilibria with its two neighbouring solids. In rev-vdW-DF2's tests of this slab with Cl, CO and an adatom, a finer k-mesh than the energies' moved an energy of adsorption by up to 0.02 eV (1.3%), a wider cell (where the site was the same) by 0.02 eV (1.4%), and more held layers by 0.09 eV (6.0%), where the percentages are of those energies' mean size. The film is taken to be this form of the crystal, though it may grow in another, or be amorphous. The clean slab has no moment in rev-vdW-DF2, but r²SCAN+rVV10 has a magnetic state that is 5 meV an atom lower, which isn't used.", "method": "Plane-wave PAW DFT in our DFT code. rev-vdW-DF2 made the structures and vibrations, from starts that learned potentials proposed, and r²SCAN+rVV10, optB88-vdW and RPBE are single points on those structures. optB88-vdW is close kin to rev-vdW-DF2, so their agreement shows little, and RPBE has no dispersion, so it binds large fragments too weakly. A star marks what is adsorbed. Each fragment is alone in its cell on a clean face, where a film that grows is crowded and rough. Energies are electronic, with no zero-point energy unless they say so. The slab is Al48Ti36, with its lowest 48 atoms held, in a cell of 1.37 nm² by 25 Å, with a dipole correction. Its k-mesh is 2×2 shifted for structures and 3×3 for energies, which are extrapolated from a Gaussian smearing of 0.2 eV. Each energy had a search for lower electronic states. rev-vdW-DF2's also tested for a magnet, and the other methods have spin only where it found one. Wavenumbers are with the slab held still, so by the reduced mass the stretch of a bond to one of its atoms is too low, by up to about half where that atom is much the lighter. Reactants and products are each at their lowest found, and apart, from runs that aren't among those timed here. Free molecules and solids were relaxed in rev-vdW-DF2 too, in cells and meshes of their own, and each method has one cutoff for them and the slab. Atoms count as bonded within 1.22 times the sum of their covalent radii plus 0.1 Å, and hollows of different stacking aren't told apart.", "search": "The learned potential PET-MAD began 18 scans and 40 guesses with the bonds half made, and refined the lowest, which it also tried at 24 other places. Another learned potential climbed from 32 copies of the lowest tops. DFT tried 3 of the lowest paths, and a lower one may exist. Moves between sites and conformers are taken to be faster than the step. One calculator jumped between all these structures, which is the likely cause of any warning on its trajectory's energy.", "known_errors": ["Against 15 barriers of small molecules on Ru, Rh, Ir and NiAl, derived from measurements (three are those of functionals that match molecular beams, one of them RPBE), the mean absolute error was 0.41 eV (46% of the mean size) in rev-vdW-DF2, 0.50 (55%) in r²SCAN+rVV10, 0.35 (39%) in optB88-vdW and 0.16 (18%) in RPBE. On average rev-vdW-DF2 put the 7 from the gas 0.56 eV (77%) too low, the 5 splittings on the surface 0.29 eV (31%) too low and the 3 recombinations 0.28 eV (22%) too high. In rev-vdW-DF2, 29 differences between them of over 0.2 eV (0.87 on average) were 58% off, and 86% had the right sign. So rev-vdW-DF2 missed our pass mark (0.2 eV and 25%, with differences under 50% off and 85% right in sign). RPBE met it. Trends between faces are barely tested. No measured case had a halogen, a precursor or a large ligand, or was on Mo or a silicide.", "In all 26 whole reactions that were checked against tabulated enthalpies (of metal halides, carbonyls and RuO₄), all four methods put the way from the gaseous precursor to the film too far uphill, by a mean 1.6 to 1.9 eV a molecule (47% to 57% of the mean size). Their spread doesn't show this error, and how it's shared among the steps is unknown.", "A random 162 steps were searched again on PET-MAD alone, about three times as hard and from another seed. In rev-vdW-DF2 its top was over 0.1 eV lower (about 14% of a typical barrier) in 24, and that much higher in 11. Only 10 of the lower ones were converged saddles that lead to the products, and those were at most 0.5 eV lower.", "As a test of the program alone, VASP made r²SCAN+rVV10 single points on the same structures for 1099 steps of smaller fragments without spin. Its barriers differed from our DFT code's by a mean 0.004 eV (0.6% of their mean size), and by at most 0.03."], "outcome": "The top is a saddle that was converged on DFT's forces, with a negative curvature along its mode. DFT relaxations from its two sides gave the structures before and after it. Those could stop at 0.05 eV/Å, so either may be a shelf and no true minimum.", "top_above_the_reactants_eV": {"rev-vdW-DF2": 0.57, "r²SCAN+rVV10": 0.69, "optB88-vdW": 0.59, "RPBE": 0.54, "range": "0.15 eV, 25% of their mean size (0.12 eV without RPBE)"}, "top_above_the_free_molecule_eV": {"rev-vdW-DF2": -1.23, "r²SCAN+rVV10": -1.33, "optB88-vdW": -1.23, "RPBE": -0.58, "range": "0.75 eV, 69% of their mean size (0.10 eV without RPBE)", "signs": "agree"}, "reaction_energy_eV": {"rev-vdW-DF2": 0.39, "r²SCAN+rVV10": 0.47, "optB88-vdW": 0.42, "RPBE": 0.41, "range": "0.08 eV, 19% of their mean size (0.08 eV without RPBE)", "signs": "agree"}, "rates": {"about": "By transition-state theory, at kT/h over the highest in free energy of the top and the two sides, with no tunnelling, diffusion or count of equivalent paths. Where two fragments meet, a constant is per site, and is to be multiplied by both coverages. The adsorbate's atoms vibrate harmonically on a rigid slab, with imaginary modes and those under 50 cm⁻¹ raised to that, which understates the entropy of what is loosely bound.", "°C": [200, 300, 400], "forward": {"rev-vdW-DF2_zero_point_change_to_the_top_eV": -0.02, "rev-vdW-DF2_prefactor_over_the_top_at_300_°C_per_s": "1.2e+13", "log10_rate_constant_per_s": {"rev-vdW-DF2": [7.2, 8.2, 9.0], "r²SCAN+rVV10": [6.0, 7.2, 8.1], "optB88-vdW": [7.0, 8.1, 8.9], "RPBE": [7.5, 8.5, 9.2], "range": [1.5, 1.3, 1.1], "range_without_RPBE": [1.2, 1.0, 0.9]}}, "backward": {"rev-vdW-DF2_zero_point_change_to_the_top_eV": -0.01, "rev-vdW-DF2_prefactor_over_the_top_at_300_°C_per_s": "5.1e+12", "log10_rate_constant_per_s": {"rev-vdW-DF2": [10.8, 11.2, 11.4], "r²SCAN+rVV10": [10.5, 10.9, 11.1], "optB88-vdW": [10.9, 11.2, 11.5], "RPBE": [11.3, 11.6, 11.8], "range": [0.8, 0.7, 0.7], "range_without_RPBE": [0.4, 0.3, 0.4]}}, "from_the_gas": {"about": "Of an ideal gas that is trapped at every collision, and then either leaves or takes this step, on 15 sites a nm².", "collisions_per_site_and_s_at_10_Pa": [8200.0, 7500.0, 6900.0], "log10_chance_per_collision": {"rev-vdW-DF2": [0.0, 0.0, 0.0], "r²SCAN+rVV10": [0.0, 0.0, 0.0], "optB88-vdW": [0.0, 0.0, 0.0], "RPBE": [0.0, -0.2, -0.5], "range": [0.0, 0.2, 0.5], "range_without_RPBE": [0.0, 0.0, 0.0]}}}, "in_rev-vdW-DF2": {"apart": {"Al(CH3)ClF*": "Al to 4 Al and 1 Ti; Cl to 1 Al; F to 1 Al", "Al(CH3)Cl*": "Al to 4 Al and 1 Ti; Cl to 1 Al", "F*": "F to 2 Al"}, "along_the_path": {"before": {"eV_against_the_top_on_the_structures_mesh": -0.56, "parting_Al1–F7_Å": 1.87, "bonded": "Al to 4 Al and 1 Ti; Cl to 1 Al; F to 1 Al"}, "top": {"eV_against_the_top_on_the_structures_mesh": 0.0, "parting_Al1–F7_Å": 3.22, "bonded": "Al to 4 Al and 1 Ti; Cl to 1 Al; F to 1 Al"}, "after": {"eV_against_the_top_on_the_structures_mesh": -0.18, "parting_Al1–F7_Å": 3.64, "bonded": "Al to 4 Al and 1 Ti; Cl to 1 Al; F to 2 Al"}}, "at_the_top": {"bonds_to_the_slab_Å": {"Al1–Ti(s)": [2.67], "Al1–Al(s)": [2.82, 2.86, 2.95, 2.96], "Cl6–Al(s)": [2.35], "F7–Al(s)": [1.75]}, "own_bonds_Å": {"Al1–C2": 1.97, "C2–H3": 1.1, "C2–H4": 1.1, "C2–H5": 1.1, "Al1–Cl6": 2.43}, "bader_charge_e": -1.49, "bader_charges_e": {"Al1": 1.02, "C2": -0.71, "H3": 0.02, "H4": -0.02, "H5": 0.01, "Cl6": -0.88, "F7": -0.93}, "work_function_eV": {"clean": 4.29, "with_it": 4.64}, "d_band_centre_of_the_bonded_atoms_when_clean_eV": 1.13, "largest_move_of_a_slab_atom_Å": 0.17, "wavenumbers_cm-1": "112i 54 65 72 97 98 135 168 178 212 272 476 613 626 658 1168 1390 1392 2924 3000 3006", "structure_Å": "Al1 0.00 0.00 1.42; C2 -0.75 0.72 3.10; H3 -1.29 -0.08 3.63; H4 -1.44 1.56 2.94; H5 0.06 1.07 3.76; Cl6 1.67 -1.44 2.45; F7 -2.15 -2.40 1.62; Ti(s) -0.08 -0.10 -1.24; Al(s) 2.04 -1.54 0.13; Al(s) -2.21 -1.47 0.13; Al(s) 2.03 1.32 -0.03; Al(s) -2.21 1.30 -0.04"}}, "notes": ["No barrier was sought between the gas and its adsorbed state."], "run_times": ["a search for a fragment's poses with the learned potential PET-MAD (91 atoms): 574 s on 16 vCPUs (AMD EPYC).", "a search for a step's saddles with the learned potential PET-MAD (91 atoms): 1,198 s on 16 vCPUs (Intel Xeon).", "rev-vdW-DF2 search for a saddle and its ends in our DFT code, with the learned potential PET-MAD choosing the steps, 2 runs (91 atoms): 516 to 2,534 s each on 16 vCPUs (AMD EPYC, Intel Xeon).", "rev-vdW-DF2 relaxation of a slab in our DFT code (84 atoms): 24 s on 16 vCPUs (AMD EPYC).", "rev-vdW-DF2 single point on a slab in our DFT code, with a search for lower electronic states, 3 runs (84 to 91 atoms): 22 to 688 s each on 16 vCPUs (AMD EPYC, Intel Xeon).", "r²SCAN+rVV10 single point on a slab in our DFT code, with a search for lower electronic states, 2 runs (84 to 91 atoms): 85 to 331 s each on 16 vCPUs (AMD EPYC, Intel Xeon).", "optB88-vdW single point on a slab in our DFT code, with a search for lower electronic states, 2 runs (84 to 91 atoms): 35 to 78 s each on 16 vCPUs (AMD EPYC, Intel Xeon).", "RPBE single point on a slab in our DFT code, with a search for lower electronic states, 2 runs (84 to 91 atoms): 26 to 61 s each on 16 vCPUs (AMD EPYC).", "searches for saddles and their ends with a learned potential, and not DFT (91 atoms): 15 s on one shared H100.", "rev-vdW-DF2 force constants of an adsorbate by finite differences in our DFT code, 2 runs (91 atoms): 385 to 414 s each on 16 vCPUs (AMD EPYC, Intel Xeon)."]}